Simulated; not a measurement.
{"formula": "LiMgAlH6", "space_group": "P321", "property": "elastic stiffness", "method": {"name": "r²SCAN, from the stresses under strains of about 1% with the atoms relaxed, at 0 K", "program": "dft", "known_error": "In our tests of r²SCAN on semiconductors and insulators without moments, the bulk modulus was typically 6% from the measured one (167 crystals), and the shear modulus 4%, mostly too high (57)."}, "notes": ["The constants are the independent ones, in Voigt's notation, with x along a and y in the plane of a and b.", "The first three moduli are a polycrystal's, as Hill's means of Reuss's and Voigt's bounds, and they give the sound speeds and the Debye temperature. The hydrostatic bulk modulus is a single crystal's, in the limit of zero pressure. The minimum conductivity is Cahill's estimate of what vibrations alone would carry in the same solid fully disordered, at high temperature, and isn't the crystal's.", "An elastically stable crystal can still have unstable vibrations.", "The remaining notes are on the crystal's structure and ground state.", "The gap in r²SCAN is typically 20 to 30% too narrow, by our tests."], "structure": {"cell": {"a": 7.949, "c": 4.348}, "sites": [["Li", "3e", 0.2955, 0, 0], ["Mg", "3f", 0.6374, 0, 0.5], ["Al", "1b", 0, 0, 0.5], ["Al", "2d", "1/3", "2/3", 0.0034], ["H", "6g", 0.0941, 0.8852, 0.2812], ["H", "6g", 0.127, 0.5461, 0.2294], ["H", "6g", 0.2222, 0.7625, 0.7789]], "relaxed_in": "r²SCAN", "starting_structure": "a calculated one from the Materials Project"}, "values": {"bulk_modulus_GPa": 47.6, "shear_modulus_GPa": 35.0, "young_modulus_GPa": 84.3, "poisson_ratio": 0.2, "elastically_stable": true, "elastic_constants_GPa": {"C11": 99.4, "C12": 23.0, "C13": 25.6, "C33": 82.3, "C44": 34.4, "C14": 2.2}, "density_g_per_cm3": 1.35, "hydrostatic_bulk_modulus_GPa": 47.4, "bulk_modulus_bounds_GPa": [47.4, 47.7], "shear_modulus_bounds_GPa": [34.8, 35.2], "universal_anisotropy_index": 0.06, "bulk_over_shear_modulus": 1.36, "young_moduli_along_x_y_z_GPa": [88.8, 88.8, 71.6], "linear_compressibilities_along_x_y_z_per_TPa": [6.47, 6.47, 8.13], "longitudinal_sound_speed_km_per_s": 8.37, "transverse_sound_speed_km_per_s": 5.1, "mean_sound_speed_km_per_s": 5.63, "debye_temperature_K": 812, "minimum_lattice_thermal_conductivity_W_per_m_K": 2.4}, "ground_state": {"method": "r²SCAN", "program": "dft", "energy_above_hull_meV_per_atom": 0, "magnetic_order": "none"}, "run_times": {"this_property": ["r²SCAN relaxation in a fixed cell for the elastic constants, 5 runs (27 atoms, 112 k-points): from 8 s (1 step) to 25 s (4 steps) on 16 vCPUs (AMD EPYC), summing to 84 s."]}}